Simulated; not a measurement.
{"series": "The ions of NiF₂₋ₙ(NH2)ₙ, in the gas", "what_changes": "the number of F ligands that NH2 replaces, n", "about": "These values are gathered from the members' own records, and the series may have further members that aren't given here. A pair of members is compared in the methods that have both. The methods disagree on it if two put it in opposite orders, each by more than any stated margin, and it's otherwise too close to tell if one is within that margin. Signs are counted likewise. A percentage is null where the mean size is within the margin. Agreement between methods doesn't show that they're right.", "quantities": [{"quantity": "the vertical ionisation energy, in eV", "methods_and_checks": ["Single points in PySCF, in a triple-zeta basis with diffuse functions (quadruple zeta for CCSD(T)), on ωB97X-D3(BJ) structures, with a shared spin–orbit shift and, unless the value is vertical, zero-point energy. A member may never have been made. The check that follows covers only the members that are marked as within it. On 24 measured vertical ionisation energies of transition metals' compounds (d⁰ and d¹⁰ halides and oxides, metallocenes and two carbonyls), ωB97M-V is off by a mean of 0.22 eV (2.3%), which passes the limit of 5% that was set beforehand, as do its trends."], "members": [{"member": "NiF2", "ωB97M-V": 12.5, "PBE0-D3(BJ)": 12.18, "r²SCAN-D4": 11.78, "B2GP-PLYP-D3(BJ)": 12.56, "CCSD(T)": 12.51}, {"member": "Ni(NH2)2", "note": "In ωB97M-V, Ni(NH2)2⁺ at the neutral's structure is a mixture of spins (⟨S²⟩ is 1.53, against 0.75 for a pure doublet), and no energy is corrected for that.", "ωB97M-V": 8.38, "PBE0-D3(BJ)": 8.22, "r²SCAN-D4": 8.05, "B2GP-PLYP-D3(BJ)": 8.63, "CCSD(T)": 8.37}], "agreement": {"margin": 0.05, "all methods": {"on_each_member's_sign": {"agree": 2, "disagree": 0}, "on_each_pair's_order": {"agree": 1, "disagree": 0}}, "PBE0-D3(BJ) against ωB97M-V": {"on_each_member's_sign": {"agree": 2, "disagree": 0}, "on_each_pair's_order": {"agree": 1, "disagree": 0}, "mean_difference": -0.24, "mean_absolute_difference_as_percent_of_the_mean_size": 2.3, "mean_absolute_difference_in_changes_between_members_as_percent_of_their_mean_size": 3.9}, "r²SCAN-D4 against ωB97M-V": {"on_each_member's_sign": {"agree": 2, "disagree": 0}, "on_each_pair's_order": {"agree": 1, "disagree": 0}, "mean_difference": -0.525, "mean_absolute_difference_as_percent_of_the_mean_size": 5.0, "mean_absolute_difference_in_changes_between_members_as_percent_of_their_mean_size": 9.5}, "B2GP-PLYP-D3(BJ) against ωB97M-V": {"on_each_member's_sign": {"agree": 2, "disagree": 0}, "on_each_pair's_order": {"agree": 1, "disagree": 0}, "mean_difference": 0.155, "mean_absolute_difference_as_percent_of_the_mean_size": 1.5, "mean_absolute_difference_in_changes_between_members_as_percent_of_their_mean_size": 4.6}, "CCSD(T) against ωB97M-V": {"on_each_member's_sign": {"agree": 2, "disagree": 0}, "on_each_pair's_order": {"agree": 1, "disagree": 0}, "mean_difference": 0.0, "mean_absolute_difference_as_percent_of_the_mean_size": 0.1, "mean_absolute_difference_in_changes_between_members_as_percent_of_their_mean_size": 0.5}}}, {"quantity": "the adiabatic ionisation energy, in eV", "methods_and_checks": ["Single points in PySCF, in a triple-zeta basis with diffuse functions (quadruple zeta for CCSD(T)), on ωB97X-D3(BJ) structures, with a shared spin–orbit shift and, unless the value is vertical, zero-point energy. A member may never have been made. Each ion has the lowest form that any start reached. Other isomers weren't searched for, and may lie lower. The check that follows covers only the members that are marked as within it. On 23 measured adiabatic ionisation energies of transition metals' compounds (small oxides, carbonyls, Cp compounds and three monofluorides), ωB97M-V is off by a mean of 0.22 eV (2.9%), which passes the limit of 5% that was set beforehand, as do its trends."], "members": [{"member": "NiF2", "ωB97M-V": 12.28, "PBE0-D3(BJ)": 11.97, "r²SCAN-D4": 11.67, "B2GP-PLYP-D3(BJ)": 12.34, "CCSD(T)": 12.28}, {"member": "Ni(NH2)2", "note": "The methods disagree on the spin of Ni(NH2)2⁺: the quartet is lower in B2GP-PLYP-D3(BJ), by up to 0.61 eV. The relaxed Ni(NH2)2⁺ is taken as the doublet in every method. In ωB97M-V, Ni(NH2)2⁺ is a mixture of spins (⟨S²⟩ is 1.59, against 0.75 for a pure doublet), and no energy is corrected for that.", "ωB97M-V": 8.35, "PBE0-D3(BJ)": 8.2, "r²SCAN-D4": 8.07, "B2GP-PLYP-D3(BJ)": 8.53, "CCSD(T)": 8.37}], "agreement": {"margin": 0.05, "all methods": {"on_each_member's_sign": {"agree": 2, "disagree": 0}, "on_each_pair's_order": {"agree": 1, "disagree": 0}}, "PBE0-D3(BJ) against ωB97M-V": {"on_each_member's_sign": {"agree": 2, "disagree": 0}, "on_each_pair's_order": {"agree": 1, "disagree": 0}, "mean_difference": -0.23, "mean_absolute_difference_as_percent_of_the_mean_size": 2.2, "mean_absolute_difference_in_changes_between_members_as_percent_of_their_mean_size": 4.1}, "r²SCAN-D4 against ωB97M-V": {"on_each_member's_sign": {"agree": 2, "disagree": 0}, "on_each_pair's_order": {"agree": 1, "disagree": 0}, "mean_difference": -0.445, "mean_absolute_difference_as_percent_of_the_mean_size": 4.3, "mean_absolute_difference_in_changes_between_members_as_percent_of_their_mean_size": 8.4}, "B2GP-PLYP-D3(BJ) against ωB97M-V": {"on_each_member's_sign": {"agree": 2, "disagree": 0}, "on_each_pair's_order": {"agree": 1, "disagree": 0}, "mean_difference": 0.12, "mean_absolute_difference_as_percent_of_the_mean_size": 1.2, "mean_absolute_difference_in_changes_between_members_as_percent_of_their_mean_size": 3.1}, "CCSD(T) against ωB97M-V": {"on_each_member's_sign": {"agree": 2, "disagree": 0}, "on_each_pair's_order": {"agree": 1, "disagree": 0}, "mean_difference": 0.01, "mean_absolute_difference_as_percent_of_the_mean_size": 0.1, "mean_absolute_difference_in_changes_between_members_as_percent_of_their_mean_size": 0.5}}}, {"quantity": "the adiabatic electron affinity, in eV", "methods_and_checks": ["Single points in PySCF, in a triple-zeta basis with diffuse functions (quadruple zeta for CCSD(T)), on ωB97X-D3(BJ) structures, with a shared spin–orbit shift and, unless the value is vertical, zero-point energy. A member may never have been made. Each ion has the lowest form that any start reached. Other isomers weren't searched for, and may lie lower. The check that follows covers only the members that are marked as within it. On 36 measured adiabatic electron affinities of transition metals' compounds (mostly oxides and carbonyls, with only two halides), ωB97M-V is off by a mean of 0.20 eV (9.8%), which passes the limit of 12% that was set beforehand, as do its trends."], "members": [{"member": "NiF2", "note": "In the reference determinant of B2GP-PLYP-D3(BJ), NiF2⁻ is a mixture of spins (⟨S²⟩ is 1.19, against 0.75 for a pure doublet), which makes B2GP-PLYP-D3(BJ) less sure.", "ωB97M-V": 2.22, "PBE0-D3(BJ)": 2.14, "r²SCAN-D4": 2.08, "B2GP-PLYP-D3(BJ)": 2.16, "CCSD(T)": 2.22}, {"member": "Ni(NH2)2", "note": "In the reference determinant of B2GP-PLYP-D3(BJ), Ni(NH2)2⁻ is a mixture of spins (⟨S²⟩ is 1.30, against 0.75 for a pure doublet), which makes B2GP-PLYP-D3(BJ) less sure. Ni(NH2)2⁻ keeps 2 imaginary modes, of up to 131i cm⁻¹, which pushing the atoms that way didn't remove.", "ωB97M-V": 1.23, "PBE0-D3(BJ)": 1.1, "r²SCAN-D4": 1.12, "B2GP-PLYP-D3(BJ)": 1.05, "CCSD(T)": 1.45}], "agreement": {"margin": 0.05, "all methods": {"on_each_member's_sign": {"agree": 2, "disagree": 0}, "on_each_pair's_order": {"agree": 1, "disagree": 0}}, "PBE0-D3(BJ) against ωB97M-V": {"on_each_member's_sign": {"agree": 2, "disagree": 0}, "on_each_pair's_order": {"agree": 1, "disagree": 0}, "mean_difference": -0.105, "mean_absolute_difference_as_percent_of_the_mean_size": 6.1, "mean_absolute_difference_in_changes_between_members_as_percent_of_their_mean_size": 5.1}, "r²SCAN-D4 against ωB97M-V": {"on_each_member's_sign": {"agree": 2, "disagree": 0}, "on_each_pair's_order": {"agree": 1, "disagree": 0}, "mean_difference": -0.125, "mean_absolute_difference_as_percent_of_the_mean_size": 7.2, "mean_absolute_difference_in_changes_between_members_as_percent_of_their_mean_size": 3.0}, "B2GP-PLYP-D3(BJ) against ωB97M-V": {"on_each_member's_sign": {"agree": 2, "disagree": 0}, "on_each_pair's_order": {"agree": 1, "disagree": 0}, "mean_difference": -0.12, "mean_absolute_difference_as_percent_of_the_mean_size": 7.0, "mean_absolute_difference_in_changes_between_members_as_percent_of_their_mean_size": 12.1}, "CCSD(T) against ωB97M-V": {"on_each_member's_sign": {"agree": 2, "disagree": 0}, "on_each_pair's_order": {"agree": 1, "disagree": 0}, "mean_difference": 0.11, "mean_absolute_difference_as_percent_of_the_mean_size": 6.4, "mean_absolute_difference_in_changes_between_members_as_percent_of_their_mean_size": 22.2}}}, {"quantity": "the peak of the total cross section for ionisation by electrons, in Å²", "methods_and_checks": ["The binary-encounter-Bethe (BEB) model, on PySCF's Hartree–Fock orbitals with its threshold moved to DFT's ionisation energy, or on G₀W₀'s levels from ωB97X-D3(BJ). Both have core potentials beyond Ne. On 1 measured peak cross section of a transition metal's compound, BEB on Hartree–Fock's levels is off by 0.30 Å² (2.0%), but that is too few to judge."], "members": [{"member": "NiF2", "BEB on Hartree–Fock's levels": 4.67, "BEB on G₀W₀'s levels": 5.67}, {"member": "Ni(NH2)2", "BEB on Hartree–Fock's levels": 8.19, "BEB on G₀W₀'s levels": 9.78}], "agreement": {"BEB on G₀W₀'s levels against BEB on Hartree–Fock's levels": {"on_each_member's_sign": {"agree": 2, "disagree": 0}, "on_each_pair's_order": {"agree": 1, "disagree": 0}, "mean_difference": 1.29, "mean_absolute_difference_as_percent_of_the_mean_size": 20.1, "mean_absolute_difference_in_changes_between_members_as_percent_of_their_mean_size": 16.8}}}, {"quantity": "the mean static electronic polarisability, in Å³", "methods_and_checks": ["ωB97M-V without its VV10 term, in PySCF, with all electrons in x2c-TZVPPall and diffuse functions. The polarisability is the electronic part alone, from the dipole in small static fields. The check that follows covers only the members that are marked as within it. On 16 measured polarisabilities (of hydrides, halides, three metallocenes and OsO4), ωB97M-V is off by a mean of 0.31 Å³ (3.6%), which passes the limit of 6% that was set beforehand, as do its trends."], "members": [{"member": "NiF2", "ωB97M-V": 3.47}, {"member": "Ni(NH2)2", "ωB97M-V": 7.8}]}]}